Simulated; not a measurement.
{"reaction": "AlCl2(NHiPr) → AlCl2 + NHiPr", "what": "Loss of NHiPr from dichloro(isopropylamido)aluminium as a radical, in the gas", "ligands": {"NHiPr": "isopropylamido"}, "about": "Each species is calculated as one uncharged molecule in vacuum, in its lowest form found, whatever its form in a real solid, liquid or vapour. Molecules are chosen to fill series, and some have never been made.", "series": ["Loss of NHiPr from MCl2(NHiPr) as a radical, in the gas", "Loss of X from AlCl2X as a radical, in the gas"], "method": {"program": "The DFT code, in Gaussian basis sets, with all electrons and scalar relativity (X2C).", "structures": "Shapes, conformers and spins were searched with the learned potential OrbMol-v2. The lowest few of each spin were then relaxed in PBE0-D3(BJ), which also gave the harmonic vibrations. That used x2c-TZVPPall on C and H, and the energies' basis on other atoms.", "energies": "Single points on those structures, each with a search for lower electronic states, in x2c-TZVPPall (quadruple zeta from K on) with added diffuse functions, and with no counterpoise correction. Open shells are unrestricted, and so is a singlet where that lowers it. Each species has the spin that is lowest in ωB97M-V, which is the main method. ωB97M(2) is a double hybrid.", "CCSD(T)": "On restricted Hartree–Fock orbitals, in x2c-TZVPPall, plus MP2's change on going to x2c-QZVPPall with added diffuse functions. Hf to Hg instead have cc-pwCVTZ-PP and cc-pwCVQZ-PP, with core potentials. The valence is correlated, with any shells just under it, and the rest is frozen. It isn't extrapolated to a complete basis.", "thermal_terms": "An ideal gas at 1 bar, of rigid rotors with PBE0-D3(BJ)'s unscaled harmonic vibrations. The entropy of modes under about 100 cm⁻¹ is damped by Grimme's formula. Only one conformer counts, so entropies and free energies of floppy molecules are rough. All the methods share these terms, and the spin–orbit shift.", "charges_and_bond_orders": "Intrinsic charges and spin populations come from the DFT code's own form of intrinsic atomic orbitals, and bond orders are Wiberg–Mayer indices in similar orbitals.", "spin_orbit_coupling": "Only degenerate radicals' first-order lowering is counted, from their PBE0 orbitals, or for a free atom from the DFT code's built-in PBE atom."}, "check_against_measurements": "This reaction counts as unchecked, as the check had too few cases like it. On 36 measured main-group bond enthalpies (nearly all to H, halogens or alkyls, and none of them to Ga or In), ωB97M-V is off by a mean of 10 kJ/mol (3.1%), and passes the marks that were set beforehand.", "check_of_the_search": "Of 139 random reactions that were searched again, with 2.5 times the effort and other random starts, 0 of 263 species and 2 of 32 saddles came out over 4 kJ/mol lower. The largest fall in a barrier was 41 kJ/mol (13%). The reaction enthalpies moved by a mean of 0.1 kJ/mol (0.04%). That leaves out 1 whose repeat hadn't ended.", "products_less_reactants": {"enthalpy_at_298_K_kJ_per_mol": {"ωB97M-V": 426.7, "PBE0-D3(BJ)": 400.6, "r²SCAN-D4": 393.7, "ωB97M(2)": 425.5, "CCSD(T)": 425.3}, "agreement": "The 5 values agree on its sign. They span 33 kJ/mol, or 8% of ωB97M-V's.", "its_parts_kJ_per_mol": {"ωB97M-V electronic energy": 439.7, "spin–orbit shift": 0.0, "PBE0-D3(BJ) zero-point energy": -14.5, "heating to 298 K": 1.4}, "PBE0-D3(BJ)_entropy_at_298_K_J_per_mol_K": 192, "ωB97M-V_Gibbs_energy_at_1_bar_kJ_per_mol": {"298 K": 370, "500 K": 328, "700 K": 288}, "D3(BJ)_dispersion's_part_of_PBE0's_value_kJ_per_mol": 10.0}, "the_broken_bond_in_PBE0-D3(BJ)": {"ligand": "NHiPr", "distances_Å": {"Al–N": 1.746}, "bond_order": 0.94, "relaxed_force_constant_N_per_m": 429, "ligand's_intrinsic_charge_e": -0.35, "ligand's_Bader_charge_e": -0.77, "electronic_energy_to_part_the_unrelaxed_fragments_kJ_per_mol": 418, "their_relaxation_afterwards_kJ_per_mol": {"the rest": -1, "the ligand": -5}}, "ceilings_on_the_rate": {"method": "A rough ceiling, as no path was searched: the equilibrium constant, times the rate at which the two products would rejoin if every collision of hard spheres 5 Å across did so, and at most kT/h. A barrier to rejoining, a change of spin or the need to line up makes the real rate lower, perhaps by powers of ten. It's the forward rate alone, in the high-pressure limit, so a small molecule at a reactor's pressure can be far slower, and a surface far faster. The rates aren't checked against measurements, and an error of 10 kJ/mol changes one 8-fold at 300 °C. The methods share their entropies, whose error can be tenfold too, and isn't in the spread.", "200 °C": {"log10_of_the_rate_per_s": {"ωB97M-V": -27.1, "PBE0-D3(BJ)": -24.2, "r²SCAN-D4": -23.4, "ωB97M(2)": -26.9, "CCSD(T)": -26.9}, "spread_across_methods_in_powers_of_ten": 3.6, "in_ωB97M-V": {"set_by": "the products' parting", "ΔH_kJ_per_mol": 425, "log10_of_the_prefactor_of_exp(−ΔH/RT)_per_s": 19.9}}, "300 °C": {"log10_of_the_rate_per_s": {"ωB97M-V": -18.8, "PBE0-D3(BJ)": -16.4, "r²SCAN-D4": -15.8, "ωB97M(2)": -18.7, "CCSD(T)": -18.7}, "spread_across_methods_in_powers_of_ten": 3.0, "in_ωB97M-V": {"set_by": "the products' parting", "ΔH_kJ_per_mol": 424, "log10_of_the_prefactor_of_exp(−ΔH/RT)_per_s": 19.9}}, "400 °C": {"log10_of_the_rate_per_s": {"ωB97M-V": -13.0, "PBE0-D3(BJ)": -11.0, "r²SCAN-D4": -10.5, "ωB97M(2)": -12.9, "CCSD(T)": -12.9}, "spread_across_methods_in_powers_of_ten": 2.6, "in_ωB97M-V": {"set_by": "the products' parting", "ΔH_kJ_per_mol": 423, "log10_of_the_prefactor_of_exp(−ΔH/RT)_per_s": 19.8}}}, "species": [{"species": "AlCl2(NHiPr)", "name": "dichloro(isopropylamido)aluminium", "formula": "C3H8AlCl2N", "spin": "singlet", "starts_relaxed": {"by the learned potential": 32, "by DFT, until clearly higher": 2}, "in_PBE0-D3(BJ)": {"bonds_to_the_centre": [{"ligand": "Cl", "count": 2, "distances_Å": {"Al–Cl": 2.083}, "bond_order": 0.94, "relaxed_force_constant_N_per_m": 267, "ligand's_intrinsic_charge_e": -0.37}, {"ligand": "NHiPr", "count": 1, "distances_Å": {"Al–N": 1.746}, "bond_order": 0.94, "relaxed_force_constant_N_per_m": 429, "ligand's_intrinsic_charge_e": -0.35}], "angles_degrees": {"Cl–Al–Cl": [120], "Cl–Al–N": [120]}, "centre's_charge_e": {"intrinsic": 1.09, "Bader": 2.41}, "dipole_moment_D": 2.46, "highest_filled_level_eV": -7.29, "orbital_gap_eV": 6.4, "zero_point_energy_kJ_per_mol": 300.1, "entropy_at_298_K_J_per_mol_K": 410, "strongest_harmonic_infrared_bands_[cm⁻¹,km/mol]": [[536, 71], [611, 174], [1149, 79], [1198, 95], [1433, 69]], "atoms_Å": "Al 0.000 0.000 0.000; Cl -0.750 1.944 -0.007; Cl -0.851 -1.448 -1.233; C 3.472 -1.616 0.812; C 2.003 -1.707 1.195; C 1.832 -2.243 2.608; N 1.340 -0.419 1.037; H 3.994 -0.917 1.472; H 3.962 -2.588 0.899; H 3.585 -1.262 -0.213; H 1.513 -2.403 0.505; H 0.776 -2.335 2.863; H 2.303 -3.222 2.718; H 2.296 -1.565 3.331; H 1.743 0.290 1.634"}}, {"species": "AlCl2", "name": "aluminium dichloride", "formula": "AlCl2", "spin": "doublet", "⟨S²⟩_in_ωB97M-V": 0.751, "starts_relaxed": {"by the learned potential": 8, "by DFT, until clearly higher": 3}, "in_PBE0-D3(BJ)": {"bonds_to_the_centre": [{"ligand": "Cl", "count": 2, "distances_Å": {"Al–Cl": 2.101}, "bond_order": 1.0, "relaxed_force_constant_N_per_m": 241, "ligand's_intrinsic_charge_e": -0.36}], "angles_degrees": {"Cl–Al–Cl": [119]}, "centre's_charge_e": {"intrinsic": 0.72, "Bader": 1.63}, "centre's_intrinsic_spin_population": 0.83, "dipole_moment_D": 1.49, "highest_filled_level_eV": -6.72, "orbital_gap_eV": 3.38, "zero_point_energy_kJ_per_mol": 7.0, "entropy_at_298_K_J_per_mol_K": 290, "strongest_harmonic_infrared_bands_[cm⁻¹,km/mol]": [[144, 7], [456, 46], [571, 169]], "atoms_Å": "Al 0.000 0.000 0.000; Cl 0.997 0.455 -1.792; Cl 0.917 -1.303 1.369"}}, {"species": "NHiPr", "name": "isopropylaminyl radical", "formula": "C3H8N", "smiles": "CC(C)[NH]", "spin": "doublet", "⟨S²⟩_in_ωB97M-V": 0.754}], "run_times": ["search over shapes, conformers and spins, with the learned potential OrbMol-v2, 3 runs (3 to 15 atoms): 9 to 108 s each on 4 vCPUs (AMD EPYC).", "PBE0-D3(BJ) relaxations and vibrations, in the DFT code (15 atoms): 142 s on 8 vCPUs (AMD EPYC).", "single points in four functionals, with PBE0's charges and bond orders, in the DFT code (15 atoms): 82 s on 8 vCPUs (AMD EPYC).", "PBE0-D3(BJ) relaxations and vibrations, in the DFT code, 2 runs (3 to 12 atoms): 31 to 43 s each on 4 vCPUs (AMD EPYC).", "single points in four functionals, with PBE0's charges and bond orders, in the DFT code, 2 runs (3 to 12 atoms): 10 to 61 s each on 4 vCPUs (AMD EPYC).", "CCSD(T) in a triple-zeta basis, and MP2 in a quadruple-zeta one, in the DFT code (15 atoms): 160 s on 16 vCPUs (AMD EPYC).", "CCSD(T) in a triple-zeta basis, and MP2 in a quadruple-zeta one, in the DFT code (3 atoms): 8 s on 4 vCPUs (AMD EPYC).", "CCSD(T) in a triple-zeta basis, and MP2 in a quadruple-zeta one, in the DFT code (12 atoms): 126 s on 8 vCPUs (AMD EPYC).", "PBE0-D3(BJ) single points of the two unrelaxed fragments, in the DFT code (3 atoms): 10 s on 4 vCPUs (AMD EPYC)."]}